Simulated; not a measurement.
{"formula": "CsErP2O7", "space_group": "P2_1/c", "property": "electric field gradients and quadrupole couplings", "method": {"name": "r²SCAN", "program": "our DFT code", "known_error": "In our tests on 74 crystals, 83 quadrupole couplings of various elements lay typically 10% from the measured ones, and within 25% four times in five, though small ones can be far off."}, "notes": ["The gradients are for atoms at rest. Vzz is the tensor's principal value of largest size. A coupling is the size of eQVzz/h, for the isotope's tabulated quadrupole moment Q (Stone, IAEA, INDC(NDS)-0833, 2021). A site's number counts its element's sites in the structure's order.", "Any hyperfine field from the 4f moments of Er is left out.", "The remaining notes are on the crystal's structure and ground state.", "Er is calculated as trivalent, with its 4f electrons held in the core, so their moment and levels are left out. Its PAW file is pslibrary's, regenerated with an added f projector that was set by agreement with VASP.", "The gap in r²SCAN is usually too narrow, but the 4f levels that are left out, above all Pr's and Tb's, can really lie inside a wide gap, and make the real one narrower still."], "structure": {"cell": {"a": 7.912, "b": 10.836, "c": 8.769, "beta": 104.43}, "sites": [["Cs", "4e", 0.1972, 0.19, 0.0528], ["Er", "4e", 0.2368, 0.5993, 0.2545], ["P", "4e", 0.1309, 0.5966, 0.8236], ["P", "4e", 0.4255, 0.6299, 0.6834], ["O", "4e", 0.0024, 0.503, 0.73], ["O", "4e", 0.0856, 0.7268, 0.761], ["O", "4e", 0.1512, 0.5869, 0.9985], ["O", "4e", 0.3185, 0.5606, 0.7941], ["O", "4e", 0.3255, 0.6052, 0.5151], ["O", "4e", 0.3956, 0.0701, 0.773], ["O", "4e", 0.4374, 0.7344, 0.2279]], "relaxed_in": "r²SCAN", "starting_structure": "a calculated one from the Materials Project"}, "values": {"sites": {"Cs": {"Vzz_1e21_V_per_m2": -6.61, "asymmetry": 0.47, "isotope": "133Cs", "quadrupole_coupling_size_MHz": 0.549, "highest_NQR_line_MHz": 0.115}, "Er": {"Vzz_1e21_V_per_m2": null}, "P1": {"Vzz_1e21_V_per_m2": 5.28, "asymmetry": 0.13}, "P2": {"Vzz_1e21_V_per_m2": 5.66, "asymmetry": 0.06}, "O1": {"Vzz_1e21_V_per_m2": 8.49, "asymmetry": 0.13, "Vzz_axis": "towards a neighbouring P", "isotope": "17O", "quadrupole_coupling_size_MHz": 5.26, "highest_NQR_line_MHz": 1.57}, "O2": {"Vzz_1e21_V_per_m2": 8.47, "asymmetry": 0.16, "Vzz_axis": "towards a neighbouring P", "isotope": "17O", "quadrupole_coupling_size_MHz": 5.24, "highest_NQR_line_MHz": 1.56}, "O3": {"Vzz_1e21_V_per_m2": 8.68, "asymmetry": 0.2, "Vzz_axis": "towards a neighbouring P", "isotope": "17O", "quadrupole_coupling_size_MHz": 5.37, "highest_NQR_line_MHz": 1.6}, "O4": {"Vzz_1e21_V_per_m2": 12.9, "asymmetry": 0.51, "Vzz_axis": "at 26° to its shortest bond (to P)", "isotope": "17O", "quadrupole_coupling_size_MHz": 7.98, "highest_NQR_line_MHz": 2.29}, "O5": {"Vzz_1e21_V_per_m2": 8.69, "asymmetry": 0.15, "Vzz_axis": "towards a neighbouring P", "isotope": "17O", "quadrupole_coupling_size_MHz": 5.38, "highest_NQR_line_MHz": 1.61}, "O6": {"Vzz_1e21_V_per_m2": 8.59, "asymmetry": 0.21, "Vzz_axis": "towards a neighbouring P", "isotope": "17O", "quadrupole_coupling_size_MHz": 5.32, "highest_NQR_line_MHz": 1.58}, "O7": {"Vzz_1e21_V_per_m2": 8.59, "asymmetry": 0.17, "Vzz_axis": "towards a neighbouring P", "isotope": "17O", "quadrupole_coupling_size_MHz": 5.31, "highest_NQR_line_MHz": 1.59}}}, "ground_state": {"method": "r²SCAN", "program": "our DFT code", "energy_above_hull_meV_per_atom": 0, "magnetic_order_without_4f_moments": "none"}, "notes_on_the_results": {"notes": ["In 10²¹ V/m², Vzz comes out as +5.71 (asymmetry 0.34) at Er. That isn't given as a value, since the 4f electrons are frozen as a round shell, which leaves out their own gradient.", "By Löwdin's projections, O3's p orbital along the axis of Vzz holds 1.55 electrons, and the two across it 1.77 each on average; O4's p orbital along the axis of Vzz holds 1.48 electrons, and the two across it 1.80 each on average; O5's p orbital along the axis of Vzz holds 1.55 electrons, and the two across it 1.77 each on average. These counts move charge from anions to cations, so they compare only between sites with like neighbours, and to about 0.03 electron. In our tests such counts followed large changes of a gradient, but not always those of about 10%."]}, "run_times": {"this_property": ["Our DFT code, r²SCAN single point with electric field gradients (44 atoms, 60 k-points): 26 s on 16 vCPUs (AMD EPYC).", "Our DFT code, r²SCAN single point (44 atoms, 60 k-points): 49 s on 16 vCPUs (AMD EPYC).", "Together these used 20 vCPU-minutes."]}}